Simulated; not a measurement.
{"formula": "TiNbIr2", "space_group": "P4/mmm", "property": "surface energy and work function", "of": {"face": "(0 0 1)", "termination": "half a plane of Ti, with Ir at 1.61 Å beneath it as cut"}, "method": {"name": "r²SCAN on a slab", "program": "dft", "known_error": "In our r²SCAN tests, work functions were 0.2 eV too low on average and up to 0.7 (37 faces of 16 crystals), and five elements' mean surface energies within 21% of measurement; compounds' are untested."}, "notes": ["The surface stress is rough: in our test on one face of a metal, it went from 0.8 to 1.9 N/m with the mesh and the thickness.", "The cut leaves half of one plane on each side, and a face that ends in a whole plane can have very different values.", "The cut breaks 46.9 Ti–Ir (2.62 Å) and 23.4 Ti–Ti (2.92 Å) bonds per nm², for the two new faces together.", "The slab is bare and stoichiometric. A learned potential (PET-OMat) chose its cut and starting positions, from which r²SCAN relaxed it. A reconstruction may have been missed, and no other thickness was tried.", "The values leave out spin–orbit coupling."], "values": {"surface_energy_J_per_m2": 2.9, "work_function_eV": 2.8, "tensile_surface_stress_averaged_over_directions_N_per_m": 4.6, "outer_atoms_move_out_from_slab_middle_A": {"Ti": -0.32}}, "structure": {"cell": {"a": 2.921, "c": 7.204}, "sites": [["Ti", "1a", 0, 0, 0], ["Nb", "1b", 0, 0, 0.5], ["Ir", "2h", 0.5, 0.5, 0.2239]], "relaxed_in": "r²SCAN", "starting_structure": "a calculated one from the Open Quantum Materials Database", "slab": {"atoms": 16, "thickness_A": 14.4, "surface_cell": {"a": 4.13, "b": 4.13, "gamma": 90.0}}}, "ground_state": {"method": "r²SCAN", "program": "dft", "energy_above_hull_meV_per_atom": 0, "magnetic_order": "none"}, "notes_on_the_results": {"notes": ["Another cut of this face gives 3.18 J/m², as the mean of its two sides."]}, "run_times": {"this_property": ["The learned potential PET-OMat, first guess at the structure, which DFT may not use (4 atoms): 7 s on 4 vCPUs (Intel Xeon).", "The learned potential PET-OMat, screening and relaxations of candidate slabs, 3 runs (at most 112 atoms): from 17 s (1 face) to 2.4 min (14 faces) on 16 vCPUs (AMD EPYC), summing to 3.1 min.", "r²SCAN relaxation in a fixed cell, 2 runs (cell with vacuum): 42 s (8 atoms, 169 k-points, 6 steps) and 2.8 min (28 atoms, 52 k-points, 5 steps) on 4 vCPUs (Intel Xeon).", "r²SCAN relaxation in a fixed cell, 3 runs (cell with vacuum): from 21 s (16 atoms, 81 k-points, 4 steps) to 63 s (20 atoms, 65 k-points, 5 steps) on 16 vCPUs (Intel Xeon), summing to 1.8 min.", "r²SCAN single point, 6 runs: from 24 s (4 atoms, 3,249 k-points) to 4.6 min (28 atoms, 114 k-points, cell with vacuum) on 4 vCPUs (Intel Xeon), summing to 7.9 min.", "r²SCAN single point, 3 runs (cell with vacuum): from 32 s to 45 s (both of those: 20 atoms, 152 k-points) on 16 vCPUs, summing to 1.9 min.", "Together these used 2.6 vCPU-hours.", "These runs were for 5 cuts of its faces together."]}}